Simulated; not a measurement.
{"series": "Ions by the loss of X from GaHX, in the gas", "what_changes": "the ligand X", "about": "These values are gathered from the members' own records, and the series may have further members that aren't given here. A pair of members is compared in the methods that have both. The methods disagree on it if two put it in opposite orders, each by more than any stated margin, and it's otherwise too close to tell if one is within that margin. Signs are counted likewise. A percentage is null where the mean size is within the margin. Agreement between methods doesn't show that they're right.", "quantities": [{"quantity": "the threshold at 0 K of dissociative attachment, with the electron on what is lost, in eV", "methods_and_checks": ["A threshold is the least energy that an electron has to bring for the parts at rest, with no barrier or resonance calculated, and a negative one means that the step gives out energy. Single points in PySCF, in a triple-zeta basis with diffuse functions (quadruple zeta for CCSD(T)), on ωB97X-D3(BJ) structures, with a shared spin–orbit shift and, unless the value is vertical, zero-point energy. A member may never have been made. Each ion has the lowest form that any start reached. Other isomers weren't searched for, and may lie lower. Thresholds of attachment aren't checked against measurements."], "members": [{"member": "e⁻ + GaH2 → GaH + H⁻ (X = H)", "ωB97M-V": 0.86, "PBE0-D3(BJ)": 1.09, "r²SCAN-D4": 1.17, "B2GP-PLYP-D3(BJ)": 1.12, "CCSD(T)": 0.91}, {"member": "e⁻ + GaHMe → GaH + CH3⁻ (X = Me)", "ωB97M-V": 1.38, "PBE0-D3(BJ)": 1.6, "r²SCAN-D4": 1.64, "B2GP-PLYP-D3(BJ)": 1.51, "CCSD(T)": 1.36}, {"member": "e⁻ + GaHEt → GaH + C2H5⁻ (X = Et)", "ωB97M-V": 1.46, "PBE0-D3(BJ)": 1.69, "r²SCAN-D4": 1.73, "B2GP-PLYP-D3(BJ)": 1.62, "CCSD(T)": 1.47}, {"member": "e⁻ + GaHF → GaH + F⁻ (X = F)", "ωB97M-V": 0.62, "PBE0-D3(BJ)": 0.78, "r²SCAN-D4": 0.97, "B2GP-PLYP-D3(BJ)": 0.7, "CCSD(T)": 0.65}, {"member": "e⁻ + GaHCl → GaH + Cl⁻ (X = Cl)", "ωB97M-V": -0.71, "PBE0-D3(BJ)": -0.51, "r²SCAN-D4": -0.39, "B2GP-PLYP-D3(BJ)": -0.58, "CCSD(T)": -0.68}, {"member": "e⁻ + GaHBr → GaH + Br⁻ (X = Br)", "ωB97M-V": -1.0, "PBE0-D3(BJ)": -0.78, "r²SCAN-D4": -0.67, "B2GP-PLYP-D3(BJ)": -0.84, "CCSD(T)": -0.99}, {"member": "e⁻ + GaHI → GaH + I⁻ (X = I)", "ωB97M-V": -1.35, "PBE0-D3(BJ)": -1.1, "r²SCAN-D4": -1.01, "B2GP-PLYP-D3(BJ)": -1.13, "CCSD(T)": -1.34}, {"member": "e⁻ + GaH(NH2) → GaH + NH2⁻ (X = NH2, amido)", "ωB97M-V": 1.44, "PBE0-D3(BJ)": 1.65, "r²SCAN-D4": 1.74, "B2GP-PLYP-D3(BJ)": 1.57, "CCSD(T)": 1.44}, {"member": "e⁻ + GaH(NMe2) → GaH + NMe2⁻ (X = NMe2, dimethylamido)", "ωB97M-V": 1.07, "PBE0-D3(BJ)": 1.23, "r²SCAN-D4": 1.29, "B2GP-PLYP-D3(BJ)": 1.28, "CCSD(T)": 1.18}, {"member": "e⁻ + GaH(NEtMe) → GaH + NEtMe⁻ (X = NEtMe, ethylmethylamido)", "ωB97M-V": 0.94, "PBE0-D3(BJ)": 1.11, "r²SCAN-D4": 1.18, "B2GP-PLYP-D3(BJ)": 1.14, "CCSD(T)": 1.04}, {"member": "e⁻ + GaH(OH) → GaH + OH⁻ (X = OH, hydroxo)", "ωB97M-V": 1.14, "PBE0-D3(BJ)": 1.33, "r²SCAN-D4": 1.48, "B2GP-PLYP-D3(BJ)": 1.23, "CCSD(T)": 1.14}, {"member": "e⁻ + GaH(OMe) → GaH + OCH3⁻ (X = OMe, methoxo)", "ωB97M-V": 0.75, "PBE0-D3(BJ)": 0.88, "r²SCAN-D4": 1.02, "B2GP-PLYP-D3(BJ)": 0.92, "CCSD(T)": 0.82}, {"member": "e⁻ + GaH(OEt) → GaH + OEt⁻ (X = OEt, ethoxo)", "ωB97M-V": 0.64, "PBE0-D3(BJ)": 0.78, "r²SCAN-D4": 0.89, "B2GP-PLYP-D3(BJ)": 0.81, "CCSD(T)": 0.7}, {"member": "e⁻ + GaH(OiPr) → GaH + OiPr⁻ (X = OiPr, isopropoxo)", "ωB97M-V": 0.56, "PBE0-D3(BJ)": 0.72, "r²SCAN-D4": 0.82, "B2GP-PLYP-D3(BJ)": 0.73, "CCSD(T)": 0.61}, {"member": "e⁻ + GaH(OtBu) → GaH + OtBu⁻ (X = OtBu, tert-butoxo)", "ωB97M-V": 0.55, "PBE0-D3(BJ)": 0.72, "r²SCAN-D4": 0.81, "B2GP-PLYP-D3(BJ)": 0.73, "CCSD(T)": 0.59}], "agreement": {"margin": 0.05, "all methods": {"on_each_member's_sign": {"agree": 15, "disagree": 0}, "on_each_pair's_order": {"agree": 96, "disagree": 1, "too_close_to_tell": 8}}, "PBE0-D3(BJ) against ωB97M-V": {"on_each_member's_sign": {"agree": 15, "disagree": 0}, "on_each_pair's_order": {"agree": 100, "disagree": 0, "too_close_to_tell": 5}, "mean_difference": 0.189, "mean_absolute_difference_as_percent_of_the_mean_size": 19.6, "mean_absolute_difference_in_changes_between_members_as_percent_of_their_mean_size": 4.6}, "r²SCAN-D4 against ωB97M-V": {"on_each_member's_sign": {"agree": 15, "disagree": 0}, "on_each_pair's_order": {"agree": 100, "disagree": 0, "too_close_to_tell": 5}, "mean_difference": 0.288, "mean_absolute_difference_as_percent_of_the_mean_size": 29.9, "mean_absolute_difference_in_changes_between_members_as_percent_of_their_mean_size": 5.2}, "B2GP-PLYP-D3(BJ) against ωB97M-V": {"on_each_member's_sign": {"agree": 15, "disagree": 0}, "on_each_pair's_order": {"agree": 98, "disagree": 0, "too_close_to_tell": 7}, "mean_difference": 0.164, "mean_absolute_difference_as_percent_of_the_mean_size": 17.0, "mean_absolute_difference_in_changes_between_members_as_percent_of_their_mean_size": 5.9}, "CCSD(T) against ωB97M-V": {"on_each_member's_sign": {"agree": 15, "disagree": 0}, "on_each_pair's_order": {"agree": 100, "disagree": 0, "too_close_to_tell": 5}, "mean_difference": 0.0367, "mean_absolute_difference_as_percent_of_the_mean_size": 4.1, "mean_absolute_difference_in_changes_between_members_as_percent_of_their_mean_size": 4.6}}}, {"quantity": "the threshold at 0 K of dissociative ionisation, in eV", "methods_and_checks": ["A threshold is the least energy that an electron has to bring for the parts at rest, with no barrier or resonance calculated, and a negative one means that the step gives out energy. Single points in PySCF, in a triple-zeta basis with diffuse functions (quadruple zeta for CCSD(T)), on ωB97X-D3(BJ) structures, with a shared spin–orbit shift and, unless the value is vertical, zero-point energy. A member may never have been made. Each ion has the lowest form that any start reached. Other isomers weren't searched for, and may lie lower. The check that follows covers only the members that are marked as within it. On 16 measured thresholds of dissociative ionisation (of halomethanes, three hydrides and three carbonyls), ωB97M-V is off by a mean of 0.25 eV (2.1%), which passes the limit of 3% that was set beforehand, as do its trends."], "members": [{"member": "e⁻ + GaH2 → GaH⁺ + H + 2 e⁻ (X = H)", "ωB97M-V": 10.07, "PBE0-D3(BJ)": 10.03, "r²SCAN-D4": 10.19, "B2GP-PLYP-D3(BJ)": 9.99, "CCSD(T)": 10.13}, {"member": "e⁻ + GaHMe → GaH⁺ + CH3 + 2 e⁻ (X = Me)", "ωB97M-V": 9.88, "PBE0-D3(BJ)": 9.88, "r²SCAN-D4": 9.85, "B2GP-PLYP-D3(BJ)": 9.81, "CCSD(T)": 9.91}, {"member": "e⁻ + GaHEt → GaH⁺ + C2H5 + 2 e⁻ (X = Et)", "ωB97M-V": 9.67, "PBE0-D3(BJ)": 9.66, "r²SCAN-D4": 9.63, "B2GP-PLYP-D3(BJ)": 9.64, "CCSD(T)": 9.74}, {"member": "e⁻ + GaHF → GaH⁺ + F + 2 e⁻ (X = F)", "ωB97M-V": 12.4, "PBE0-D3(BJ)": 12.36, "r²SCAN-D4": 12.6, "B2GP-PLYP-D3(BJ)": 12.41, "CCSD(T)": 12.49}, {"member": "e⁻ + GaHCl → GaH⁺ + Cl + 2 e⁻ (X = Cl)", "ωB97M-V": 11.32, "PBE0-D3(BJ)": 11.37, "r²SCAN-D4": 11.53, "B2GP-PLYP-D3(BJ)": 11.29, "CCSD(T)": 11.33}, {"member": "e⁻ + GaHBr → GaH⁺ + Br + 2 e⁻ (X = Br)", "ωB97M-V": 10.68, "PBE0-D3(BJ)": 10.84, "r²SCAN-D4": 11.0, "B2GP-PLYP-D3(BJ)": 10.75, "CCSD(T)": 10.77}, {"member": "e⁻ + GaHI → GaH⁺ + I + 2 e⁻ (X = I)", "ωB97M-V": 10.02, "PBE0-D3(BJ)": 10.22, "r²SCAN-D4": 10.33, "B2GP-PLYP-D3(BJ)": 10.14, "CCSD(T)": 10.1}, {"member": "e⁻ + GaH(NH2) → GaH⁺ + NH2 + 2 e⁻ (X = NH2, amido)", "ωB97M-V": 10.56, "PBE0-D3(BJ)": 10.55, "r²SCAN-D4": 10.62, "B2GP-PLYP-D3(BJ)": 10.57, "CCSD(T)": 10.66}, {"member": "e⁻ + GaH(NMe2) → GaH⁺ + NMe2 + 2 e⁻ (X = NMe2, dimethylamido)", "ωB97M-V": 9.99, "PBE0-D3(BJ)": 9.98, "r²SCAN-D4": 10.04, "B2GP-PLYP-D3(BJ)": 10.09, "CCSD(T)": 10.18}, {"member": "e⁻ + GaH(NEtMe) → GaH⁺ + NEtMe + 2 e⁻ (X = NEtMe, ethylmethylamido)", "ωB97M-V": 9.96, "PBE0-D3(BJ)": 9.96, "r²SCAN-D4": 10.02, "B2GP-PLYP-D3(BJ)": 10.07, "CCSD(T)": 10.16}, {"member": "e⁻ + GaH(OH) → GaH⁺ + OH + 2 e⁻ (X = OH, hydroxo)", "ωB97M-V": 11.3, "PBE0-D3(BJ)": 11.27, "r²SCAN-D4": 11.44, "B2GP-PLYP-D3(BJ)": 11.33, "CCSD(T)": 11.41}, {"member": "e⁻ + GaH(OMe) → GaH⁺ + OCH3 + 2 e⁻ (X = OMe, methoxo)", "ωB97M-V": 10.66, "PBE0-D3(BJ)": 10.61, "r²SCAN-D4": 10.75, "B2GP-PLYP-D3(BJ)": 10.77, "CCSD(T)": 10.85}, {"member": "e⁻ + GaH(OEt) → GaH⁺ + OEt + 2 e⁻ (X = OEt, ethoxo)", "note": "OEt keeps 1 imaginary mode, of up to 64i cm⁻¹, which pushing the atoms that way didn't remove.", "ωB97M-V": 10.64, "PBE0-D3(BJ)": 10.6, "r²SCAN-D4": 10.73, "B2GP-PLYP-D3(BJ)": 10.77, "CCSD(T)": 10.85}, {"member": "e⁻ + GaH(OiPr) → GaH⁺ + OiPr + 2 e⁻ (X = OiPr, isopropoxo)", "ωB97M-V": 10.74, "PBE0-D3(BJ)": 10.7, "r²SCAN-D4": 10.83, "B2GP-PLYP-D3(BJ)": 10.86, "CCSD(T)": 10.93}, {"member": "e⁻ + GaH(OtBu) → GaH⁺ + OtBu + 2 e⁻ (X = OtBu, tert-butoxo)", "ωB97M-V": 10.78, "PBE0-D3(BJ)": 10.73, "r²SCAN-D4": 10.86, "B2GP-PLYP-D3(BJ)": 10.91, "CCSD(T)": 10.97}], "agreement": {"margin": 0.05, "all methods": {"on_each_member's_sign": {"agree": 15, "disagree": 0}, "on_each_pair's_order": {"agree": 91, "disagree": 9, "too_close_to_tell": 5}}, "PBE0-D3(BJ) against ωB97M-V": {"on_each_member's_sign": {"agree": 15, "disagree": 0}, "on_each_pair's_order": {"agree": 93, "disagree": 2, "too_close_to_tell": 10}, "mean_difference": 0.006, "mean_absolute_difference_as_percent_of_the_mean_size": 0.5, "mean_absolute_difference_in_changes_between_members_as_percent_of_their_mean_size": 9.3}, "r²SCAN-D4 against ωB97M-V": {"on_each_member's_sign": {"agree": 15, "disagree": 0}, "on_each_pair's_order": {"agree": 95, "disagree": 2, "too_close_to_tell": 8}, "mean_difference": 0.117, "mean_absolute_difference_as_percent_of_the_mean_size": 1.2, "mean_absolute_difference_in_changes_between_members_as_percent_of_their_mean_size": 15.2}, "B2GP-PLYP-D3(BJ) against ωB97M-V": {"on_each_member's_sign": {"agree": 15, "disagree": 0}, "on_each_pair's_order": {"agree": 95, "disagree": 2, "too_close_to_tell": 8}, "mean_difference": 0.0487, "mean_absolute_difference_as_percent_of_the_mean_size": 0.7, "mean_absolute_difference_in_changes_between_members_as_percent_of_their_mean_size": 11.2}, "CCSD(T) against ωB97M-V": {"on_each_member's_sign": {"agree": 15, "disagree": 0}, "on_each_pair's_order": {"agree": 94, "disagree": 1, "too_close_to_tell": 10}, "mean_difference": 0.121, "mean_absolute_difference_as_percent_of_the_mean_size": 1.1, "mean_absolute_difference_in_changes_between_members_as_percent_of_their_mean_size": 10.0}}}, {"quantity": "the threshold at 0 K of dissociative attachment, with the electron on what remains, in eV", "methods_and_checks": ["A threshold is the least energy that an electron has to bring for the parts at rest, with no barrier or resonance calculated, and a negative one means that the step gives out energy. Single points in PySCF, in a triple-zeta basis with diffuse functions (quadruple zeta for CCSD(T)), on ωB97X-D3(BJ) structures, with a shared spin–orbit shift and, unless the value is vertical, zero-point energy. A member may never have been made. Each ion has the lowest form that any start reached. Other isomers weren't searched for, and may lie lower. Thresholds of attachment aren't checked against measurements."], "members": [{"member": "e⁻ + GaH2 → GaH⁻ + H (X = H)", "ωB97M-V": 1.57, "PBE0-D3(BJ)": 1.47, "r²SCAN-D4": 1.54, "B2GP-PLYP-D3(BJ)": 1.57, "CCSD(T)": 1.52}, {"member": "e⁻ + GaHMe → GaH⁻ + CH3 (X = Me)", "ωB97M-V": 1.38, "PBE0-D3(BJ)": 1.32, "r²SCAN-D4": 1.21, "B2GP-PLYP-D3(BJ)": 1.39, "CCSD(T)": 1.31}, {"member": "e⁻ + GaHEt → GaH⁻ + C2H5 (X = Et)", "ωB97M-V": 1.17, "PBE0-D3(BJ)": 1.1, "r²SCAN-D4": 0.99, "B2GP-PLYP-D3(BJ)": 1.22, "CCSD(T)": 1.13}, {"member": "e⁻ + GaHF → GaH⁻ + F (X = F)", "ωB97M-V": 3.9, "PBE0-D3(BJ)": 3.8, "r²SCAN-D4": 3.96, "B2GP-PLYP-D3(BJ)": 3.99, "CCSD(T)": 3.89}, {"member": "e⁻ + GaHCl → GaH⁻ + Cl (X = Cl)", "ωB97M-V": 2.82, "PBE0-D3(BJ)": 2.81, "r²SCAN-D4": 2.88, "B2GP-PLYP-D3(BJ)": 2.86, "CCSD(T)": 2.73}, {"member": "e⁻ + GaHBr → GaH⁻ + Br (X = Br)", "ωB97M-V": 2.18, "PBE0-D3(BJ)": 2.28, "r²SCAN-D4": 2.36, "B2GP-PLYP-D3(BJ)": 2.33, "CCSD(T)": 2.16}, {"member": "e⁻ + GaHI → GaH⁻ + I (X = I)", "ωB97M-V": 1.52, "PBE0-D3(BJ)": 1.66, "r²SCAN-D4": 1.69, "B2GP-PLYP-D3(BJ)": 1.72, "CCSD(T)": 1.49}, {"member": "e⁻ + GaH(NH2) → GaH⁻ + NH2 (X = NH2, amido)", "ωB97M-V": 2.06, "PBE0-D3(BJ)": 1.99, "r²SCAN-D4": 1.97, "B2GP-PLYP-D3(BJ)": 2.15, "CCSD(T)": 2.05}, {"member": "e⁻ + GaH(NMe2) → GaH⁻ + NMe2 (X = NMe2, dimethylamido)", "ωB97M-V": 1.49, "PBE0-D3(BJ)": 1.42, "r²SCAN-D4": 1.39, "B2GP-PLYP-D3(BJ)": 1.67, "CCSD(T)": 1.58}, {"member": "e⁻ + GaH(NEtMe) → GaH⁻ + NEtMe (X = NEtMe, ethylmethylamido)", "ωB97M-V": 1.46, "PBE0-D3(BJ)": 1.4, "r²SCAN-D4": 1.38, "B2GP-PLYP-D3(BJ)": 1.65, "CCSD(T)": 1.56}, {"member": "e⁻ + GaH(OH) → GaH⁻ + OH (X = OH, hydroxo)", "ωB97M-V": 2.8, "PBE0-D3(BJ)": 2.71, "r²SCAN-D4": 2.79, "B2GP-PLYP-D3(BJ)": 2.91, "CCSD(T)": 2.81}, {"member": "e⁻ + GaH(OMe) → GaH⁻ + OCH3 (X = OMe, methoxo)", "ωB97M-V": 2.16, "PBE0-D3(BJ)": 2.05, "r²SCAN-D4": 2.1, "B2GP-PLYP-D3(BJ)": 2.35, "CCSD(T)": 2.25}, {"member": "e⁻ + GaH(OEt) → GaH⁻ + OEt (X = OEt, ethoxo)", "note": "OEt keeps 1 imaginary mode, of up to 64i cm⁻¹, which pushing the atoms that way didn't remove.", "ωB97M-V": 2.14, "PBE0-D3(BJ)": 2.03, "r²SCAN-D4": 2.08, "B2GP-PLYP-D3(BJ)": 2.35, "CCSD(T)": 2.24}, {"member": "e⁻ + GaH(OiPr) → GaH⁻ + OiPr (X = OiPr, isopropoxo)", "ωB97M-V": 2.24, "PBE0-D3(BJ)": 2.14, "r²SCAN-D4": 2.19, "B2GP-PLYP-D3(BJ)": 2.44, "CCSD(T)": 2.33}, {"member": "e⁻ + GaH(OtBu) → GaH⁻ + OtBu (X = OtBu, tert-butoxo)", "ωB97M-V": 2.28, "PBE0-D3(BJ)": 2.17, "r²SCAN-D4": 2.22, "B2GP-PLYP-D3(BJ)": 2.49, "CCSD(T)": 2.37}], "agreement": {"margin": 0.05, "all methods": {"on_each_member's_sign": {"agree": 15, "disagree": 0}, "on_each_pair's_order": {"agree": 91, "disagree": 9, "too_close_to_tell": 5}}, "PBE0-D3(BJ) against ωB97M-V": {"on_each_member's_sign": {"agree": 15, "disagree": 0}, "on_each_pair's_order": {"agree": 93, "disagree": 2, "too_close_to_tell": 10}, "mean_difference": -0.0547, "mean_absolute_difference_as_percent_of_the_mean_size": 4.2, "mean_absolute_difference_in_changes_between_members_as_percent_of_their_mean_size": 9.4}, "r²SCAN-D4 against ωB97M-V": {"on_each_member's_sign": {"agree": 15, "disagree": 0}, "on_each_pair's_order": {"agree": 95, "disagree": 2, "too_close_to_tell": 8}, "mean_difference": -0.028, "mean_absolute_difference_as_percent_of_the_mean_size": 4.4, "mean_absolute_difference_in_changes_between_members_as_percent_of_their_mean_size": 15.2}, "B2GP-PLYP-D3(BJ) against ωB97M-V": {"on_each_member's_sign": {"agree": 15, "disagree": 0}, "on_each_pair's_order": {"agree": 95, "disagree": 2, "too_close_to_tell": 8}, "mean_difference": 0.128, "mean_absolute_difference_as_percent_of_the_mean_size": 6.2, "mean_absolute_difference_in_changes_between_members_as_percent_of_their_mean_size": 11.3}, "CCSD(T) against ωB97M-V": {"on_each_member's_sign": {"agree": 15, "disagree": 0}, "on_each_pair's_order": {"agree": 94, "disagree": 2, "too_close_to_tell": 9}, "mean_difference": 0.0167, "mean_absolute_difference_as_percent_of_the_mean_size": 2.9, "mean_absolute_difference_in_changes_between_members_as_percent_of_their_mean_size": 10.1}}}]}